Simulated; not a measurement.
{"formula": "Mn2VO9", "space_group": "P2_1", "property": "dielectric response", "method": {"name": "r²SCAN+U+rVV10 (U = 1.7 eV on Mn and 1 eV on V) finite displacements for the vibrations and the Born charges, by forces and Berry phases, and HSE06 perturbation theory for the electronic permittivity, at 0 K, in its magnetic order", "program": "dft", "known_error": "In our tests of this method on magnetic insulators in which HSE06 gave a value, most of them with a U, the electronic permittivity was typically 5% from the measured one (12 crystals, whose mean errors reached 10%), and the static one typically 7% (15, many measured at room temperature, whose mean errors reached 21%), but no tested crystal was made of layers or chains."}, "notes": ["Perturbation theory here doesn't take r²SCAN with spin, so the electronic permittivity is HSE06's, on the same structure.", "The indices and the reflectance, at normal incidence, hold well below the gap and above the vibrations, and the polarisability is by Clausius and Mossotti's relation. A single permittivity is a mean over directions, and the single index and the reflectance follow from the mean electronic permittivity. The principal indices are listed lowest first, and the birefringence is their spread.", "Tensors have x along a and y in the plane of a and b, and a Born tensor is that of the atom at its site's listed position, with a row for each direction of the field. An element's sites are numbered in the structure's order.", "The listed frequencies are harmonic, at Γ and transverse, with each degenerate set given once. Stability away from Γ wasn't calculated.", "The remaining notes are on the crystal's structure and ground state.", "In our tests on oxides, the gap in r²SCAN with a U missed measured ones by 0.5 eV on average, and was about as often too wide as too narrow.", "r²SCAN+U+rVV10 can choose the wrong magnetic order, or give one to a crystal that really has none.", "With a U, an order of the d orbitals can distort a crystal far more than it really does."], "caution": "Some of these results are doubtful; see the notes after them.", "values": {"static_permittivity": null, "electronic_permittivity": 4.61, "ionic_permittivity": null, "refractive_index": 2.15, "principal_refractive_indices": [1.914, 2.137, 2.365], "birefringence": 0.452, "reflectance_below_the_gap": 0.133, "electronic_polarisability_Å3_per_formula_unit": 21.2, "static_permittivity_tensor": null, "electronic_permittivity_tensor": [[5.59, 0, -0.01], [0, 3.66, 0], [-0.01, 0, 4.57]], "born_charges_e": [{"site": "Mn1", "mean": 3.13, "tensor": [[3.98, -0.17, -0.37], [0.02, 2.5, 0.07], [0.07, -0.35, 2.93]]}, {"site": "Mn2", "mean": 3.48, "tensor": [[4.28, 0.02, -0.25], [0.19, 3.06, 0.05], [0.12, 0.16, 3.1]]}, {"site": "V", "mean": 6.16, "tensor": [[9.4, -0.66, 1.62], [0.12, 3.79, 0.37], [-0.65, 0.19, 5.29]]}, {"site": "O1", "mean": -0.65, "tensor": [[-0.14, 0, 0.01], [-0.02, -1.23, -0.46], [-0.02, -1.17, -0.57]]}, {"site": "O2", "mean": -2.25, "tensor": [[-4.15, 1.01, -3.38], [0.59, -0.72, 0.5], [-0.87, 0.48, -1.86]]}, {"site": "O3", "mean": -0.83, "tensor": [[-0.22, 0.06, -0.1], [0.14, -1.07, 0.88], [-0.23, 1.11, -1.19]]}, {"site": "O4", "mean": -1.82, "tensor": [[-3.46, -0.42, 2.06], [-0.3, -0.54, -0.01], [1.6, 0.2, -1.46]]}, {"site": "O5", "mean": -1.28, "tensor": [[-0.5, -0.03, -0.04], [-0.15, -2.84, -0.49], [-0.01, -1.07, -0.51]]}, {"site": "O6", "mean": -1.65, "tensor": [[-3.34, -0.29, -1.84], [-0.14, -0.45, 0.05], [-1.15, -0.18, -1.17]]}, {"site": "O7", "mean": -2.39, "tensor": [[-4.76, 0.59, 2.38], [0.58, -0.78, -0.45], [1.29, -0.39, -1.64]]}, {"site": "O8", "mean": -0.85, "tensor": [[-0.4, 0.07, -0.04], [0.08, -0.39, 0.63], [-0.28, 1.01, -1.76]]}, {"site": "O9", "mean": -1.05, "tensor": [[-0.69, 0.19, -0.03], [0.05, -1.32, -0.6], [0.14, -0.86, -1.14]]}], "infrared_active_frequencies_cm-1": [37, 40, 49, 51, 54, 77, 79, 91, 98, 108, 112, 124, 130, 134, 138, 167, 174, 175, 193, 195, 201, 232, 236, 239, 246, 262, 264, 281, 294, 320, 323, 328, 334, 337, 342, 367, 370, 373, 373, 386, 388, 403, 406, 421, 424, 426, 431, 442, 443, 457, 464, 736, 740, 809, 810, 821, 822, 914, 920, 956, 975, 1016, 1023, 1024, 1034, 1047, 1064, 1072, 1077], "permittivity_that_each_adds": null, "other_optical_frequencies_cm-1": [], "highest_polar_longitudinal_frequency_cm-1": 1084}, "structure": {"cell": {"a": 5.194, "b": 8.886, "c": 7.492, "beta": 109.95}, "sites": [["Mn", "2a", 0.0064, 0, 0.4797], ["Mn", "2a", 0.2721, 0.1694, 0.0672], ["V", "2a", 0.3717, 0.5878, 0.2349], ["O", "2a", 0.0329, 0.6626, 0.6038], ["O", "2a", 0.0634, 0.6218, 0.0304], ["O", "2a", 0.1084, 0.3826, 0.6831], ["O", "2a", 0.1464, 0.4839, 0.3619], ["O", "2a", 0.3048, 0.3461, 0.0898], ["O", "2a", 0.3338, 0.9666, 0.5862], ["O", "2a", 0.4022, 0.1071, 0.9018], ["O", "2a", 0.4026, 0.0767, 0.2533], ["O", "2a", 0.4153, 0.7387, 0.3489]], "relaxed_in": "r²SCAN+U+rVV10 (U = 1.7 eV on Mn and 1 eV on V)", "starting_structure": "a guess, made by putting other elements into another crystal's structure, and relaxing or resizing it with learned potentials"}, "ground_state": {"method": "r²SCAN+U+rVV10", "program": "dft", "energy_above_hull_meV_per_atom": 409, "magnetic_order": "antiferromagnetic"}, "notes_on_the_results": {"notes": ["Light that passes straight through the layers has indices of 1.914 and 2.365, which differ by 0.452.", "The static permittivity is too unsure to count as a result. A polar vibration, at 37 cm⁻¹, is too near zero to tell whether the crystal would distort, since for such a vibration a real frequency under 60 cm⁻¹ can't be told from an imaginary one. As calculated, the static permittivity would be 5.83 along b, and from 7.81 to 21.7 in the plane of a and c, with a mean of 11.8. The polar vibrations' mean frequency, weighted by what each adds and taken over inverse squares, is only roughly 97 cm⁻¹.", "The lowest optical vibration's kinetic energy is 92% O, and the highest one's 75% O and 15% V.", "Where the gap without exact exchange is narrow or closed, as it is here, HSE06's electronic permittivity can be far off.", "For comparison, the crystal was relaxed again and calculated wholly in PBEsol, with a U of 3.9 eV on Mn and 2.4 eV on V, without dispersion forces. Its volume there is 10.3% larger. Its gap on the k-mesh is then 0.79 eV. That gives a mean electronic permittivity of 5.53 and no firm static one, with the lowest vibration at 17 cm⁻¹. That relaxation, and any run in PBEsol with phonons or Berry phases, count in this record's times, but not in its values.", "The remaining notes are on the crystal's structure and ground state.", "The crystal's relaxation began in space group Cmc2_1 with 24 atoms in the primitive cell, and didn't keep that symmetry."]}, "run_times": {"this_property": ["r²SCAN+U+rVV10 finite-difference Γ-point phonons with their ground state (48 atoms, 36 k-points, spin-polarised): 1.8 h on 16 vCPUs (Intel Xeon).", "r²SCAN+U+rVV10 single point with Berry-phase polarisation, 73 runs (48 atoms, 100 k-points, spin-polarised): 93 s to 9.1 min each on 16 vCPUs, summing to 5.5 h.", "HSE06 single point (48 atoms, 16 k-points, spin-polarised): 35 min on 16 vCPUs (AMD EPYC).", "HSE06 DFPT permittivity and Born charges with their ground state (48 atoms, 16 k-points, further k-points of its own for the field's response, spin-polarised): 48 min on 32 vCPUs (Intel Xeon).", "PBEsol+U single point, 3 runs (48 atoms, spin-polarised): from 19 s (20 k-points) to 69 s (64 k-points) on 16 vCPUs (Intel Xeon), summing to 2.1 min.", "PBEsol+U search for the lowest filling of the orbitals (48 atoms, 6 k-points, spin-polarised, light settings): 2.2 min on 4 vCPUs (Intel Xeon).", "PBEsol+U relaxation, 3 runs (48 atoms, spin-polarised): from 13 s (24 k-points, 2 steps) to 70 s (30 k-points, 15 steps) on 16 vCPUs (AMD EPYC), summing to 1.8 min.", "PBEsol+U single point with band energies, 3 runs (48 atoms, 60 k-points, spin-polarised): from 39 s (bands at 36 k-points) to 72 s (bands at 10 k-points) on 16 vCPUs, summing to 2.9 min.", "PBEsol+U DFPT Γ-point phonons, permittivity and Born charges with their ground state (48 atoms, 36 k-points, further k-points of its own for the field's response, spin-polarised): 37 min on 16 vCPUs (Intel Xeon).", "Together these used 163 vCPU-hours."]}}